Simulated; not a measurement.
{"formula": "Cr2RhC", "space_group": "R-3m", "property": "magnetic ground state among collinear orders", "method": {"name": "r²SCAN", "program": "dft", "known_error": "On metals of V to Ni other than oxides and halides in our tests, it told rightly whether a magnet has a net moment or is an antiferromagnet in 82 of 96, made strong magnets' net moments 14% too large on average, and gave moments to 13 of 22 that have no magnetic order. Its competing phases and elements may have used any of our builds. Put on one zero, their energies agreed within 0.13 meV per atom in nine of ten, but about one magnetic run in fifty ended in another state."}, "notes": ["The moments are spins alone, and a site's is that within a sphere whose radius is about 0.4 of its atom's shortest bond.", "r²SCAN puts the magnetic metals Cr, Fe and Co too low in energy beside many of their compounds, so one that has been made can seem unstable, most of all where that element is among its competing phases.", "Plain r²SCAN's moments in the antiferromagnetic metals that we tested were about right where the measured ones are large, but 1 to 2 μB too high where those are about 2 μB or less. Plain r²SCAN also gives moments, small or large, to many metals that have no magnetic order."], "caution": "Some of these results are doubtful; see the notes after them.", "values": {"magnetic_order": "antiferromagnetic", "kind_of_order_is_decided_in_this_method": true, "net_moment_μB_per_formula_unit": 0.0, "site_moments_μB": {"Cr": [1.7, -1.7]}, "list_of_orders": [{"order": "the ground state's order (spins opposed in 2/3 of the Cr–Cr pairs at 2.80 Å, 1/3 at 2.83 Å and 2/3 at 4.56 Å)", "energy_meV_per_magnetic_atom": -124}, {"order": "spins opposed in 2/3 of the Cr–Cr pairs at 2.80 Å, 1/3 at 2.83 Å and 1/3 at 4.56 Å", "energy_meV_per_magnetic_atom": -104}, {"order": "spins opposed in 2/3 of the Cr–Cr pairs at 2.80 Å, 2/3 at 2.83 Å and 2/3 at 4.56 Å", "energy_meV_per_magnetic_atom": -85}, {"order": "spins opposed in none of the Cr–Cr pairs at 2.80 Å, all at 2.83 Å and none at 4.56 Å", "energy_meV_per_magnetic_atom": -81}, {"order": "parallel spins", "energy_meV_per_magnetic_atom": 0}]}, "structure": {"cell": {"a": 2.795, "c": 19.771}, "sites": [["Cr", "6c", 0, 0, 0.2255], ["Rh", "3a", 0, 0, 0], ["C", "3b", 0, 0, 0.5]], "relaxed_in": "r²SCAN", "starting_structure": "a calculated one from the Alexandria database"}, "ground_state": {"method": "r²SCAN", "program": "dft", "energy_above_hull_meV_per_atom": 77}, "notes_on_the_results": {"notes": ["By their coarse meshes of k-points, the list's energies can be several meV off.", "Spins are opposed in 2/3 of the Cr–Cr pairs at 2.80 Å and in 1/3 at 2.83 Å. The spins form (101) layers 1.1 to 1.3 Å apart, two up and two down.", "This is the lowest state found from 24 collinear starts. The list's distances and energies, per Cr, are from rougher runs with fewer k-points, on one structure close to the final one. With the two compared states relaxed and with the full k-points, this state lies 134 meV per Cr below parallel spins. The list leaves out further states, from −72 up.", "In its magnetic order, a distortion shifts atoms by up to 0.06 Å, which is averaged out in the structure that is given."]}}